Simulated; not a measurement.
{"material": "amorphous La₀.₉Ti₀.₁O₁.₅₅ on GaN", "family": "amorphous insulators on GaN and silicon carbide", "design": {"channel": "GaN", "host": "La", "guest": "Ti", "share": 0.1, "nitrogen": 0}, "what": "one periodic stack of amorphous La₀.₉Ti₀.₁O₁.₅₅ and GaN(0001), with two interfaces", "formula": "Ga120La34Ti4H18N120O68", "method": "Quenched from the melt with the learned potential PET-MAD, and partly relaxed in r²SCAN with the channel's inner planes held. The barriers use this stack's line-up, HSE06 edges for the channel, and dielectric-dependent PBE0 edges for the vibrating glass. The channel is two mirrored halves, whose backs are capped with hydrogen and face each other across a gap.", "check_against_measurements": {"summary": "Barriers for holes were compared with 18 photoemission values from three groups, mostly of simple oxides on GaN. A change of insulator within one group's values was 0.63 eV off, against 1.03 eV for predicting no change, but among the metal oxides alone it was hardly better than predicting no change. Barriers for electrons failed the same check (1.6 eV off, no better than no change), and oxynitrides, the interface's own dipole and the other properties are unchecked.", "properties": {"barrier for holes": {"bar": "missed, with an error in a change of 0.63 eV, where 0.5 was allowed and predicting no change gives 1.03", "least_change_taken_as_resolved": "0.65 eV"}}, "failed": {"barrier for electrons": "an error in a change of 1.63 eV, against a bar of 0.50 and 1.60 for predicting no change"}}, "known_limit": "Against 12 measured cases on GaN and SiC, ten of this method's conduction edges were within about 0.8 eV, as often high as low. MgO's was about 3 eV too low, and that of an oxide of Al and Ti 1.5 eV too high. So a change in the barrier for electrons between insulators was no better than predicting none.", "caveats": ["By our own rule, a cell is partly crystallised if its cations' strongest Bragg peak is over half a perfect crystal's. Glassy ones have 0.15 to 0.4 of it, and some lie between.", "The hybrid's gaps of these glasses can miss those of real films by about 2 eV either way. Silica's is 9.9 eV against a measured 8.9 (Afanas'ev and Stesmans, 2000), and MgO's barriers on GaN are 2.3 eV for holes and 0.1 for electrons, against a measured 1.2 and 2.8 (Supardan and colleagues, 2019)."], "against_photoemission": "This very pair wasn't compared. In the check's La₂O₃ on GaN, the barrier for holes is 0.97 eV below one group's measured value. This design may miss by another amount.", "quench_ps": 13.8, "partly_crystallised": false, "strongest_bragg_peak_of_the_cations": 0.497, "barriers_ev": {"electrons": 1.712, "holes": 0.247}, "r2scan_gap_at_one_k_point_ev": 1.993, "largest_force_left_ev_angstrom": 0.475, "structure_from_learned_potential": {"lattice_angstrom": [[9.567, 5.524, 0.0], [-9.567, 5.524, 0.0], [0.0, 0.0, 47.066]], "sites_fractional": [["Ga", 0.0011, 0.4989, 0.5965], ["Ga", 0.176, 0.8323, 0.5966], ["Ga", 0.0015, 0.9947, 0.5968], ["Ga", 0.1637, 0.3279, 0.5986], ["Ga", 0.3306, 0.6637, 0.5848], ["Ga", 0.3406, 0.1672, 0.5973], ["Ga", 0.5059, 0.4958, 0.5964], ["Ga", 0.6591, 0.8203, 0.5944], ["Ga", 0.5005, 0.9992, 0.5862], ["Ga", 0.6737, 0.3291, 0.5972], ["Ga", 0.8366, 0.663, 0.5989], ["Ga", 0.8295, 0.1525, 0.5969], ["N", 0.1644, 0.6635, 0.5805], ["N", 0.3342, 0.9999, 0.5811], ["N", 0.1702, 0.1653, 0.5838], ["N", 0.334, 0.4964, 0.583], ["N", 0.4987, 0.8314, 0.5796], ["N", 0.5058, 0.3299, 0.5828], ["N", 0.6704, 0.6604, 0.5821], ["N", 0.8307, 0.9883, 0.5824], ["N", 0.6701, 0.1622, 0.5814], ["N", 0.8357, 0.4983, 0.5828], ["N", 0.0058, 0.8293, 0.5839], ["N", 0.9964, 0.3263, 0.5839], ["Ga", 0.1628, 0.6662, 0.5392], ["Ga", 0.3306, 0.0003, 0.5396], ["Ga", 0.1669, 0.1663, 0.5418], ["Ga", 0.3333, 0.4954, 0.5402], ["Ga", 0.5023, 0.8338, 0.5378], ["Ga", 0.501, 0.3324, 0.5414], ["Ga", 0.668, 0.6651, 0.541], ["Ga", 0.8339, 0.9992, 0.541], ["Ga", 0.6703, 0.1697, 0.5397], ["Ga", 0.8335, 0.5006, 0.5415], ["Ga", 0.9995, 0.8322, 0.5419], ["Ga", 0.9998, 0.3326, 0.5419], ["N", 0.0, 0.5, 0.5274], ["N", 0.1667, 0.8333, 0.5274], ["N", 0.0, 0.0, 0.5274], ["N", 0.1667, 0.3333, 0.5274], ["N", 0.3333, 0.6667, 0.5274], ["N", 0.3333, 0.1667, 0.5274], ["N", 0.5, 0.5, 0.5274], ["N", 0.6667, 0.8333, 0.5274], ["N", 0.5, 0.0, 0.5274], ["N", 0.6667, 0.3333, 0.5274], ["N", 0.8333, 0.6667, 0.5274], ["N", 0.8333, 0.1667, 0.5274], ["Ga", 0.0, 0.5, 0.4858], ["Ga", 0.1667, 0.8333, 0.4858], ["Ga", 0.0, 0.0, 0.4858], ["Ga", 0.1667, 0.3333, 0.4858], ["Ga", 0.3333, 0.6667, 0.4858], ["Ga", 0.3333, 0.1667, 0.4858], ["Ga", 0.5, 0.5, 0.4858], ["Ga", 0.6667, 0.8333, 0.4858], ["Ga", 0.5, 0.0, 0.4858], ["Ga", 0.6667, 0.3333, 0.4858], ["Ga", 0.8333, 0.6667, 0.4858], ["Ga", 0.8333, 0.1667, 0.4858], ["N", 0.1667, 0.6667, 0.4722], ["N", 0.3333, 1.0, 0.4722], ["N", 0.1667, 0.1667, 0.4722], ["N", 0.3333, 0.5, 0.4722], ["N", 0.5, 0.8333, 0.4722], ["N", 0.5, 0.3333, 0.4722], ["N", 0.6667, 0.6667, 0.4722], ["N", 0.8333, 1.0, 0.4722], ["N", 0.6667, 0.1667, 0.4722], ["N", 0.8333, 0.5, 0.4722], ["N", 0.0, 0.8333, 0.4722], ["N", 1.0, 0.3333, 0.4722], ["Ga", 0.1667, 0.6667, 0.4306], ["Ga", 0.3333, 1.0, 0.4306], ["Ga", 0.1667, 0.1667, 0.4306], ["Ga", 0.3333, 0.5, 0.4306], ["Ga", 0.5, 0.8333, 0.4306], ["Ga", 0.5, 0.3333, 0.4306], ["Ga", 0.6667, 0.6667, 0.4306], ["Ga", 0.8333, 1.0, 0.4306], ["Ga", 0.6667, 0.1667, 0.4306], ["Ga", 0.8333, 0.5, 0.4306], ["Ga", 0.0, 0.8333, 0.4306], ["Ga", 1.0, 0.3333, 0.4306], ["N", 0.0, 0.5, 0.417], ["N", 0.1667, 0.8333, 0.417], ["N", 0.0, 0.0, 0.417], ["N", 0.1667, 0.3333, 0.417], ["N", 0.3333, 0.6667, 0.417], ["N", 0.3333, 0.1667, 0.417], ["N", 0.5, 0.5, 0.417], ["N", 0.6667, 0.8333, 0.417], ["N", 0.5, 0.0, 0.417], ["N", 0.6667, 0.3333, 0.417], ["N", 0.8333, 0.6667, 0.417], ["N", 0.8333, 0.1667, 0.417], ["Ga", 0.0, 0.5, 0.3754], ["Ga", 0.1667, 0.8333, 0.3754], ["Ga", 0.0, 0.0, 0.3754], ["Ga", 0.1667, 0.3333, 0.3754], ["Ga", 0.3333, 0.6667, 0.3754], ["Ga", 0.3333, 0.1667, 0.3754], ["Ga", 0.5, 0.5, 0.3754], ["Ga", 0.6667, 0.8333, 0.3754], ["Ga", 0.5, 0.0, 0.3754], ["Ga", 0.6667, 0.3333, 0.3754], ["Ga", 0.8333, 0.6667, 0.3754], ["Ga", 0.8333, 0.1667, 0.3754], ["N", 0.1667, 0.6667, 0.3618], ["N", 0.3333, 1.0, 0.3618], ["N", 0.1667, 0.1667, 0.3618], ["N", 0.3333, 0.5, 0.3618], ["N", 0.5, 0.8333, 0.3618], ["N", 0.5, 0.3333, 0.3618], ["N", 0.6667, 0.6667, 0.3618], ["N", 0.8333, 1.0, 0.3618], ["N", 0.6667, 0.1667, 0.3618], ["N", 0.8333, 0.5, 0.3618], ["N", 0.0, 0.8333, 0.3618], ["N", 1.0, 0.3333, 0.3618], ["H", 0.3333, 1.0, 0.3401], ["H", 0.1667, 0.1667, 0.3401], ["H", 0.3333, 0.5, 0.3401], ["H", 0.5, 0.8333, 0.3401], ["H", 0.6667, 0.6667, 0.3401], ["H", 0.6667, 0.1667, 0.3401], ["H", 0.8333, 0.5, 0.3401], ["H", 0.0, 0.8333, 0.3401], ["H", 1.0, 0.3333, 0.3401], ["Ga", 0.9985, 0.5003, 0.0032], ["Ga", 0.1662, 0.8377, 0.9998], ["Ga", 0.997, 0.9979, 0.9976], ["Ga", 0.1672, 0.34, 0.997], ["Ga", 0.3327, 0.6663, 0.0021], ["Ga", 0.3328, 0.1702, 0.0003], ["Ga", 0.4972, 0.5077, 0.0], ["Ga", 0.6667, 0.8311, 0.0099], ["Ga", 0.5019, 0.9986, 0.9994], ["Ga", 0.6658, 0.3291, 0.9985], ["Ga", 0.8344, 0.6704, 0.9998], ["Ga", 0.8351, 0.1691, 0.9993], ["N", 0.167, 0.6712, 0.0143], ["N", 0.3352, 0.0015, 0.0129], ["N", 0.1621, 0.1684, 0.012], ["N", 0.3301, 0.4998, 0.0143], ["N", 0.4993, 0.8324, 0.0147], ["N", 0.5024, 0.3395, 0.0123], ["N", 0.6671, 0.665, 0.0156], ["N", 0.8337, 0.0008, 0.0136], ["N", 0.6671, 0.1657, 0.0135], ["N", 0.8293, 0.4998, 0.0131], ["N", 0.0006, 0.8361, 0.0134], ["N", 0.0006, 0.3333, 0.0137], ["Ga", 0.1665, 0.6678, 0.0557], ["Ga", 0.3334, 0.0002, 0.0548], ["Ga", 0.166, 0.1674, 0.0541], ["Ga", 0.3323, 0.4987, 0.0554], ["Ga", 0.4979, 0.8336, 0.0567], ["Ga", 0.5008, 0.3341, 0.0545], ["Ga", 0.6667, 0.6638, 0.0568], ["Ga", 0.8365, 0.0029, 0.056], ["Ga", 0.667, 0.167, 0.0549], ["Ga", 0.8319, 0.4995, 0.055], ["Ga", 0.0004, 0.8341, 0.0549], ["Ga", 0.0011, 0.333, 0.0551], ["N", 0.0, 0.5, 0.0688], ["N", 0.1667, 0.8333, 0.0688], ["N", 0.0, 0.0, 0.0688], ["N", 0.1667, 0.3333, 0.0688], ["N", 0.3333, 0.6667, 0.0688], ["N", 0.3333, 0.1667, 0.0688], ["N", 0.5, 0.5, 0.0688], ["N", 0.6667, 0.8333, 0.0688], ["N", 0.5, 0.0, 0.0688], ["N", 0.6667, 0.3333, 0.0688], ["N", 0.8333, 0.6667, 0.0688], ["N", 0.8333, 0.1667, 0.0688], ["Ga", 0.0, 0.5, 0.1104], ["Ga", 0.1667, 0.8333, 0.1104], ["Ga", 0.0, 0.0, 0.1104], ["Ga", 0.1667, 0.3333, 0.1104], ["Ga", 0.3333, 0.6667, 0.1104], ["Ga", 0.3333, 0.1667, 0.1104], ["Ga", 0.5, 0.5, 0.1104], ["Ga", 0.6667, 0.8333, 0.1104], ["Ga", 0.5, 0.0, 0.1104], ["Ga", 0.6667, 0.3333, 0.1104], ["Ga", 0.8333, 0.6667, 0.1104], ["Ga", 0.8333, 0.1667, 0.1104], ["N", 0.1667, 0.6667, 0.124], ["N", 0.3333, 1.0, 0.124], ["N", 0.1667, 0.1667, 0.124], ["N", 0.3333, 0.5, 0.124], ["N", 0.5, 0.8333, 0.124], ["N", 0.5, 0.3333, 0.124], ["N", 0.6667, 0.6667, 0.124], ["N", 0.8333, 1.0, 0.124], ["N", 0.6667, 0.1667, 0.124], ["N", 0.8333, 0.5, 0.124], ["N", 0.0, 0.8333, 0.124], ["N", 1.0, 0.3333, 0.124], ["Ga", 0.1667, 0.6667, 0.1655], ["Ga", 0.3333, 1.0, 0.1655], ["Ga", 0.1667, 0.1667, 0.1655], ["Ga", 0.3333, 0.5, 0.1655], ["Ga", 0.5, 0.8333, 0.1655], ["Ga", 0.5, 0.3333, 0.1655], ["Ga", 0.6667, 0.6667, 0.1655], ["Ga", 0.8333, 1.0, 0.1655], ["Ga", 0.6667, 0.1667, 0.1655], ["Ga", 0.8333, 0.5, 0.1655], ["Ga", 0.0, 0.8333, 0.1655], ["Ga", 1.0, 0.3333, 0.1655], ["N", 0.0, 0.5, 0.1791], ["N", 0.1667, 0.8333, 0.1791], ["N", 0.0, 0.0, 0.1791], ["N", 0.1667, 0.3333, 0.1791], ["N", 0.3333, 0.6667, 0.1791], ["N", 0.3333, 0.1667, 0.1791], ["N", 0.5, 0.5, 0.1791], ["N", 0.6667, 0.8333, 0.1791], ["N", 0.5, 0.0, 0.1791], ["N", 0.6667, 0.3333, 0.1791], ["N", 0.8333, 0.6667, 0.1791], ["N", 0.8333, 0.1667, 0.1791], ["Ga", 0.0, 0.5, 0.2207], ["Ga", 0.1667, 0.8333, 0.2207], ["Ga", 0.0, 0.0, 0.2207], ["Ga", 0.1667, 0.3333, 0.2207], ["Ga", 0.3333, 0.6667, 0.2207], ["Ga", 0.3333, 0.1667, 0.2207], ["Ga", 0.5, 0.5, 0.2207], ["Ga", 0.6667, 0.8333, 0.2207], ["Ga", 0.5, 0.0, 0.2207], ["Ga", 0.6667, 0.3333, 0.2207], ["Ga", 0.8333, 0.6667, 0.2207], ["Ga", 0.8333, 0.1667, 0.2207], ["N", 0.1667, 0.6667, 0.2343], ["N", 0.3333, 1.0, 0.2343], ["N", 0.1667, 0.1667, 0.2343], ["N", 0.3333, 0.5, 0.2343], ["N", 0.5, 0.8333, 0.2343], ["N", 0.5, 0.3333, 0.2343], ["N", 0.6667, 0.6667, 0.2343], ["N", 0.8333, 1.0, 0.2343], ["N", 0.6667, 0.1667, 0.2343], ["N", 0.8333, 0.5, 0.2343], ["N", 0.0, 0.8333, 0.2343], ["N", 1.0, 0.3333, 0.2343], ["H", 0.3333, 1.0, 0.256], ["H", 0.1667, 0.1667, 0.256], ["H", 0.3333, 0.5, 0.256], ["H", 0.5, 0.8333, 0.256], ["H", 0.6667, 0.6667, 0.256], ["H", 0.6667, 0.1667, 0.256], ["H", 0.8333, 0.5, 0.256], ["H", 0.0, 0.8333, 0.256], ["H", 1.0, 0.3333, 0.256], ["O", 0.606, 0.916, 0.7717], ["O", 0.6793, 0.1243, 0.9125], ["La", 0.3631, 0.7536, 0.7974], ["La", 0.7718, 0.1294, 0.7961], ["O", 0.978, 0.985, 0.9585], ["La", 0.3629, 0.5499, 0.9256], ["O", 0.1867, 0.3663, 0.9577], ["O", 0.9352, 0.055, 0.7804], ["O", 0.8095, 0.3892, 0.6917], ["O", 0.9523, 0.6444, 0.7756], ["O", 0.0137, 0.5101, 0.964], ["Ti", 0.8556, 0.7445, 0.7171], ["O", 0.6649, 0.3108, 0.9587], ["O", 0.6967, 0.6133, 0.7015], ["La", 0.9088, 0.0641, 0.7315], ["O", 0.8455, 0.1618, 0.9607], ["O", 0.4908, 0.4859, 0.6349], ["O", 0.4173, 0.5082, 0.8589], ["O", 0.9911, 0.2514, 0.825], ["O", 0.0092, 0.715, 0.7169], ["La", 0.6341, 0.7656, 0.8694], ["La", 0.6749, 0.1478, 0.8642], ["O", 0.0357, 0.7672, 0.874], ["La", 0.1428, 0.2814, 0.7874], ["La", 0.6425, 0.4936, 0.9377], ["O", 0.7317, 0.9889, 0.839], ["O", 0.6307, 0.2067, 0.8162], ["O", 0.7999, 0.8196, 0.7445], ["La", 0.35, 0.2565, 0.8696], ["O", 0.9404, 0.5411, 0.8295], ["La", 0.8777, 0.3414, 0.9287], ["O", 0.848, 0.9469, 0.8976], ["O", 0.9975, 0.9926, 0.6358], ["O", 0.1526, 0.8178, 0.9591], ["O", 0.5934, 0.2997, 0.7611], ["La", 0.7384, 0.8039, 0.7923], ["La", 0.7459, 0.4595, 0.7962], ["O", 0.0338, 0.5289, 0.6347], ["O", 0.5089, 0.7848, 0.9052], ["O", 0.1374, 0.5154, 0.6934], ["La", 0.4598, 0.113, 0.933], ["O", 0.1678, 0.3389, 0.6374], ["La", 0.3921, 0.1436, 0.801], ["La", 0.0565, 0.546, 0.7499], ["O", 0.8758, 0.3565, 0.8757], ["O", 0.7239, 0.0209, 0.7033], ["La", 0.5051, 0.824, 0.7242], ["Ti", 0.4907, 0.5079, 0.8237], ["La", 0.8246, 0.5558, 0.8707], ["La", 0.2654, 0.8548, 0.8835], ["La", 0.6967, 0.9547, 0.9371], ["O", 0.5266, 0.6944, 0.8185], ["La", 0.6361, 0.437, 0.6648], ["La", 0.0678, 0.7961, 0.8196], ["La", 0.1817, 0.1434, 0.6634], ["O", 0.3339, 0.1715, 0.9618], ["La", 0.0434, 0.7136, 0.6643], ["O", 0.3578, 0.1504, 0.6357], ["La", 0.4165, 0.9966, 0.6651], ["O", 0.8064, 0.113, 0.6352], ["O", 0.0545, 0.2243, 0.6946], ["O", 0.2792, 0.9181, 0.7873], ["O", 0.9277, 0.9023, 0.6951], ["O", 0.4534, 0.9974, 0.7172], ["O", 0.8158, 0.687, 0.9619], ["O", 0.8417, 0.66, 0.638], ["O", 0.5143, 0.9796, 0.961], ["O", 0.4393, 0.7928, 0.6774], ["O", 0.1868, 0.0546, 0.8329], ["La", 0.9251, 0.326, 0.6608], ["O", 0.3485, 0.339, 0.811], ["O", 0.5926, 0.7797, 0.6307], ["O", 0.505, 0.564, 0.9626], ["O", 0.4533, 0.102, 0.876], ["O", 0.2091, 0.0068, 0.9095], ["O", 0.3559, 0.44, 0.691], ["O", 0.3209, 0.6748, 0.9629], ["O", 0.2504, 0.7503, 0.8396], ["O", 0.8844, 0.2735, 0.7533], ["O", 0.139, 0.2332, 0.8829], ["Ti", 0.1624, 0.6634, 0.9494], ["O", 0.8582, 0.7981, 0.8319], ["La", 0.1573, 0.171, 0.933], ["La", 0.9754, 0.0486, 0.8547], ["O", 0.2831, 0.7361, 0.7463], ["O", 0.417, 0.3484, 0.9134], ["O", 0.6146, 0.4565, 0.8377], ["O", 0.7023, 0.3142, 0.6346], ["La", 0.2357, 0.9304, 0.7364], ["La", 0.3664, 0.5872, 0.6522], ["La", 0.462, 0.3821, 0.7386], ["O", 0.2828, 0.1642, 0.757], ["O", 0.2259, 0.4083, 0.7441], ["O", 0.5068, 0.2756, 0.7011], ["O", 0.1824, 0.6329, 0.9125], ["La", 0.774, 0.9157, 0.6598], ["O", 0.1738, 0.5193, 0.7953], ["Ti", 0.1911, 0.3989, 0.7068], ["O", 0.5998, 0.5496, 0.784], ["La", 0.0838, 0.4672, 0.8463], ["La", 0.9538, 0.8126, 0.9236], ["La", 0.6702, 0.219, 0.7235], ["O", 0.2175, 0.9566, 0.6846], ["O", 0.7081, 0.6496, 0.8982], ["O", 0.2332, 0.8318, 0.6333], ["O", 0.8587, 0.5341, 0.9177]]}, "structure_after_r2scan": {"lattice_angstrom": [[9.567, 5.524, 0.0], [-9.567, 5.524, 0.0], [0.0, 0.0, 47.066]], "sites_fractional": [["Ga", 0.0024, 0.5063, 0.5972], ["Ga", 0.1783, 0.8356, 0.5971], ["Ga", 0.0037, 0.9954, 0.5986], ["Ga", 0.1632, 0.3327, 0.5981], ["Ga", 0.3333, 0.6676, 0.5854], ["Ga", 0.3447, 0.1699, 0.5968], ["Ga", 0.5054, 0.4983, 0.5974], ["Ga", 0.6609, 0.8235, 0.5954], ["Ga", 0.5009, 0.0014, 0.5876], ["Ga", 0.6758, 0.3333, 0.5984], ["Ga", 0.8321, 0.6639, 0.5986], ["Ga", 0.8328, 0.1574, 0.5979], ["N", 0.1674, 0.6679, 0.5806], ["N", 0.3355, 0.0022, 0.5806], ["N", 0.1711, 0.1677, 0.5845], ["N", 0.3347, 0.4992, 0.5829], ["N", 0.5013, 0.8349, 0.5798], ["N", 0.5089, 0.3347, 0.5828], ["N", 0.6674, 0.6627, 0.582], ["N", 0.8339, 0.9919, 0.5833], ["N", 0.6711, 0.165, 0.5824], ["N", 0.8358, 0.5014, 0.5827], ["N", 0.0058, 0.8304, 0.5842], ["N", 0.9968, 0.3319, 0.5838], ["Ga", 0.1631, 0.6666, 0.5396], ["Ga", 0.3311, 0.0004, 0.5397], ["Ga", 0.1667, 0.1661, 0.5423], ["Ga", 0.3335, 0.4961, 0.5405], ["Ga", 0.5026, 0.8345, 0.5383], ["Ga", 0.502, 0.3336, 0.5417], ["Ga", 0.6675, 0.6654, 0.5413], ["Ga", 0.8345, 0.9994, 0.5418], ["Ga", 0.6703, 0.1699, 0.5406], ["Ga", 0.8333, 0.5009, 0.5418], ["Ga", 0.9996, 0.8325, 0.5424], ["Ga", 0.9994, 0.3335, 0.5421], ["N", 0.0, 0.5, 0.5274], ["N", 0.1667, 0.8333, 0.5274], ["N", 0.0, 0.0, 0.5274], ["N", 0.1667, 0.3333, 0.5274], ["N", 0.3333, 0.6667, 0.5274], ["N", 0.3333, 0.1667, 0.5274], ["N", 0.5, 0.5, 0.5274], ["N", 0.6667, 0.8333, 0.5274], ["N", 0.5, 0.0, 0.5274], ["N", 0.6667, 0.3333, 0.5274], ["N", 0.8333, 0.6667, 0.5274], ["N", 0.8333, 0.1667, 0.5274], ["Ga", 0.0, 0.5, 0.4858], ["Ga", 0.1667, 0.8333, 0.4858], ["Ga", 0.0, 0.0, 0.4858], ["Ga", 0.1667, 0.3333, 0.4858], ["Ga", 0.3333, 0.6667, 0.4858], ["Ga", 0.3333, 0.1667, 0.4858], ["Ga", 0.5, 0.5, 0.4858], ["Ga", 0.6667, 0.8333, 0.4858], ["Ga", 0.5, 0.0, 0.4858], ["Ga", 0.6667, 0.3333, 0.4858], ["Ga", 0.8333, 0.6667, 0.4858], ["Ga", 0.8333, 0.1667, 0.4858], ["N", 0.1667, 0.6667, 0.4722], ["N", 0.3333, 1.0, 0.4722], ["N", 0.1667, 0.1667, 0.4722], ["N", 0.3333, 0.5, 0.4722], ["N", 0.5, 0.8333, 0.4722], ["N", 0.5, 0.3333, 0.4722], ["N", 0.6667, 0.6667, 0.4722], ["N", 0.8333, 1.0, 0.4722], ["N", 0.6667, 0.1667, 0.4722], ["N", 0.8333, 0.5, 0.4722], ["N", 0.0, 0.8333, 0.4722], ["N", 1.0, 0.3333, 0.4722], ["Ga", 0.1667, 0.6667, 0.4306], ["Ga", 0.3333, 1.0, 0.4306], ["Ga", 0.1667, 0.1667, 0.4306], ["Ga", 0.3333, 0.5, 0.4306], ["Ga", 0.5, 0.8333, 0.4306], ["Ga", 0.5, 0.3333, 0.4306], ["Ga", 0.6667, 0.6667, 0.4306], ["Ga", 0.8333, 1.0, 0.4306], ["Ga", 0.6667, 0.1667, 0.4306], ["Ga", 0.8333, 0.5, 0.4306], ["Ga", 0.0, 0.8333, 0.4306], ["Ga", 1.0, 0.3333, 0.4306], ["N", 0.0, 0.5, 0.417], ["N", 0.1667, 0.8333, 0.417], ["N", 0.0, 0.0, 0.417], ["N", 0.1667, 0.3333, 0.417], ["N", 0.3333, 0.6667, 0.417], ["N", 0.3333, 0.1667, 0.417], ["N", 0.5, 0.5, 0.417], ["N", 0.6667, 0.8333, 0.417], ["N", 0.5, 0.0, 0.417], ["N", 0.6667, 0.3333, 0.417], ["N", 0.8333, 0.6667, 0.417], ["N", 0.8333, 0.1667, 0.417], ["Ga", 0.0, 0.5, 0.3754], ["Ga", 0.1667, 0.8333, 0.3754], ["Ga", 0.0, 0.0, 0.3754], ["Ga", 0.1667, 0.3333, 0.3754], ["Ga", 0.3333, 0.6667, 0.3754], ["Ga", 0.3333, 0.1667, 0.3754], ["Ga", 0.5, 0.5, 0.3754], ["Ga", 0.6667, 0.8333, 0.3754], ["Ga", 0.5, 0.0, 0.3754], ["Ga", 0.6667, 0.3333, 0.3754], ["Ga", 0.8333, 0.6667, 0.3754], ["Ga", 0.8333, 0.1667, 0.3754], ["N", 0.1667, 0.6667, 0.3618], ["N", 0.3333, 1.0, 0.3618], ["N", 0.1667, 0.1667, 0.3618], ["N", 0.3333, 0.5, 0.3618], ["N", 0.5, 0.8333, 0.3618], ["N", 0.5, 0.3333, 0.3618], ["N", 0.6667, 0.6667, 0.3618], ["N", 0.8333, 1.0, 0.3618], ["N", 0.6667, 0.1667, 0.3618], ["N", 0.8333, 0.5, 0.3618], ["N", 0.0, 0.8333, 0.3618], ["N", 1.0, 0.3333, 0.3618], ["H", 0.3333, 1.0, 0.3401], ["H", 0.1667, 0.1667, 0.3401], ["H", 0.3333, 0.5, 0.3401], ["H", 0.5, 0.8333, 0.3401], ["H", 0.6667, 0.6667, 0.3401], ["H", 0.6667, 0.1667, 0.3401], ["H", 0.8333, 0.5, 0.3401], ["H", 0.0, 0.8333, 0.3401], ["H", 1.0, 0.3333, 0.3401], ["Ga", 0.9977, 0.5014, 0.0027], ["Ga", 0.1648, 0.8378, 1.0], ["Ga", 0.995, 0.9975, 0.9976], ["Ga", 0.1654, 0.3406, 0.9971], ["Ga", 0.3307, 0.6664, 0.0015], ["Ga", 0.3314, 0.1711, 0.0001], ["Ga", 0.4951, 0.5092, 1.0], ["Ga", 0.6648, 0.8302, 0.0088], ["Ga", 0.5012, 0.9994, 0.9996], ["Ga", 0.6642, 0.33, 0.9984], ["Ga", 0.8322, 0.6699, 0.9998], ["Ga", 0.8341, 0.1701, 0.9987], ["N", 0.1658, 0.6714, 0.0146], ["N", 0.3343, 0.0025, 0.0131], ["N", 0.1606, 0.1687, 0.0121], ["N", 0.3281, 0.5006, 0.0145], ["N", 0.4977, 0.8319, 0.0147], ["N", 0.5009, 0.3406, 0.0125], ["N", 0.6657, 0.6653, 0.0158], ["N", 0.8314, 0.0008, 0.0135], ["N", 0.6664, 0.1668, 0.0136], ["N", 0.8286, 0.5, 0.0133], ["N", 0.9989, 0.8359, 0.0136], ["N", 0.9992, 0.3344, 0.0137], ["Ga", 0.1664, 0.6677, 0.0555], ["Ga", 0.3332, 0.0003, 0.0546], ["Ga", 0.1656, 0.1675, 0.0539], ["Ga", 0.332, 0.499, 0.0552], ["Ga", 0.4978, 0.8334, 0.0563], ["Ga", 0.5007, 0.3344, 0.0542], ["Ga", 0.6666, 0.6642, 0.0565], ["Ga", 0.8359, 0.0027, 0.0555], ["Ga", 0.6671, 0.1673, 0.0546], ["Ga", 0.8318, 0.4995, 0.0547], ["Ga", 0.0001, 0.834, 0.0547], ["Ga", 0.0008, 0.3332, 0.0548], ["N", 0.0, 0.5, 0.0688], ["N", 0.1667, 0.8333, 0.0688], ["N", 0.0, 0.0, 0.0688], ["N", 0.1667, 0.3333, 0.0688], ["N", 0.3333, 0.6667, 0.0688], ["N", 0.3333, 0.1667, 0.0688], ["N", 0.5, 0.5, 0.0688], ["N", 0.6667, 0.8333, 0.0688], ["N", 0.5, 0.0, 0.0688], ["N", 0.6667, 0.3333, 0.0688], ["N", 0.8333, 0.6667, 0.0688], ["N", 0.8333, 0.1667, 0.0688], ["Ga", 0.0, 0.5, 0.1104], ["Ga", 0.1667, 0.8333, 0.1104], ["Ga", 0.0, 0.0, 0.1104], ["Ga", 0.1667, 0.3333, 0.1104], ["Ga", 0.3333, 0.6667, 0.1104], ["Ga", 0.3333, 0.1667, 0.1104], ["Ga", 0.5, 0.5, 0.1104], ["Ga", 0.6667, 0.8333, 0.1104], ["Ga", 0.5, 0.0, 0.1104], ["Ga", 0.6667, 0.3333, 0.1104], ["Ga", 0.8333, 0.6667, 0.1104], ["Ga", 0.8333, 0.1667, 0.1104], ["N", 0.1667, 0.6667, 0.124], ["N", 0.3333, 1.0, 0.124], ["N", 0.1667, 0.1667, 0.124], ["N", 0.3333, 0.5, 0.124], ["N", 0.5, 0.8333, 0.124], ["N", 0.5, 0.3333, 0.124], ["N", 0.6667, 0.6667, 0.124], ["N", 0.8333, 1.0, 0.124], ["N", 0.6667, 0.1667, 0.124], ["N", 0.8333, 0.5, 0.124], ["N", 0.0, 0.8333, 0.124], ["N", 1.0, 0.3333, 0.124], ["Ga", 0.1667, 0.6667, 0.1655], ["Ga", 0.3333, 1.0, 0.1655], ["Ga", 0.1667, 0.1667, 0.1655], ["Ga", 0.3333, 0.5, 0.1655], ["Ga", 0.5, 0.8333, 0.1655], ["Ga", 0.5, 0.3333, 0.1655], ["Ga", 0.6667, 0.6667, 0.1655], ["Ga", 0.8333, 1.0, 0.1655], ["Ga", 0.6667, 0.1667, 0.1655], ["Ga", 0.8333, 0.5, 0.1655], ["Ga", 0.0, 0.8333, 0.1655], ["Ga", 1.0, 0.3333, 0.1655], ["N", 0.0, 0.5, 0.1791], ["N", 0.1667, 0.8333, 0.1791], ["N", 0.0, 0.0, 0.1791], ["N", 0.1667, 0.3333, 0.1791], ["N", 0.3333, 0.6667, 0.1791], ["N", 0.3333, 0.1667, 0.1791], ["N", 0.5, 0.5, 0.1791], ["N", 0.6667, 0.8333, 0.1791], ["N", 0.5, 0.0, 0.1791], ["N", 0.6667, 0.3333, 0.1791], ["N", 0.8333, 0.6667, 0.1791], ["N", 0.8333, 0.1667, 0.1791], ["Ga", 0.0, 0.5, 0.2207], ["Ga", 0.1667, 0.8333, 0.2207], ["Ga", 0.0, 0.0, 0.2207], ["Ga", 0.1667, 0.3333, 0.2207], ["Ga", 0.3333, 0.6667, 0.2207], ["Ga", 0.3333, 0.1667, 0.2207], ["Ga", 0.5, 0.5, 0.2207], ["Ga", 0.6667, 0.8333, 0.2207], ["Ga", 0.5, 0.0, 0.2207], ["Ga", 0.6667, 0.3333, 0.2207], ["Ga", 0.8333, 0.6667, 0.2207], ["Ga", 0.8333, 0.1667, 0.2207], ["N", 0.1667, 0.6667, 0.2343], ["N", 0.3333, 1.0, 0.2343], ["N", 0.1667, 0.1667, 0.2343], ["N", 0.3333, 0.5, 0.2343], ["N", 0.5, 0.8333, 0.2343], ["N", 0.5, 0.3333, 0.2343], ["N", 0.6667, 0.6667, 0.2343], ["N", 0.8333, 1.0, 0.2343], ["N", 0.6667, 0.1667, 0.2343], ["N", 0.8333, 0.5, 0.2343], ["N", 0.0, 0.8333, 0.2343], ["N", 1.0, 0.3333, 0.2343], ["H", 0.3333, 1.0, 0.256], ["H", 0.1667, 0.1667, 0.256], ["H", 0.3333, 0.5, 0.256], ["H", 0.5, 0.8333, 0.256], ["H", 0.6667, 0.6667, 0.256], ["H", 0.6667, 0.1667, 0.256], ["H", 0.8333, 0.5, 0.256], ["H", 0.0, 0.8333, 0.256], ["H", 1.0, 0.3333, 0.256], ["O", 0.5998, 0.9077, 0.7694], ["O", 0.6759, 0.1273, 0.9128], ["La", 0.3333, 0.7348, 0.7957], ["La", 0.7557, 0.1207, 0.7958], ["O", 0.9728, 0.9834, 0.959], ["La", 0.3598, 0.5564, 0.9244], ["O", 0.1824, 0.368, 0.9583], ["O", 0.9187, 0.045, 0.7826], ["O", 0.8333, 0.3948, 0.698], ["O", 0.8968, 0.6082, 0.7636], ["O", 0.0104, 0.5147, 0.9637], ["Ti", 0.8444, 0.7006, 0.7239], ["O", 0.6599, 0.3118, 0.959], ["O", 0.6746, 0.5589, 0.7136], ["La", 0.9012, 0.0435, 0.7327], ["O", 0.8474, 0.167, 0.9604], ["O", 0.4827, 0.4833, 0.6357], ["O", 0.3896, 0.5062, 0.8582], ["O", 0.9701, 0.2452, 0.8256], ["O", 0.0154, 0.711, 0.7123], ["La", 0.6145, 0.7561, 0.8676], ["La", 0.6676, 0.1484, 0.8644], ["O", 0.0106, 0.7641, 0.8737], ["La", 0.1231, 0.281, 0.7865], ["La", 0.6292, 0.4903, 0.9376], ["O", 0.7119, 0.9814, 0.8391], ["O", 0.6132, 0.2005, 0.8171], ["O", 0.8323, 0.8168, 0.7489], ["La", 0.3392, 0.2615, 0.8699], ["O", 0.9178, 0.5425, 0.8261], ["La", 0.8706, 0.3471, 0.9283], ["O", 0.8381, 0.9425, 0.897], ["O", 0.0097, 0.9864, 0.6378], ["O", 0.1505, 0.8213, 0.9601], ["O", 0.5822, 0.2741, 0.7605], ["La", 0.7167, 0.792, 0.7918], ["La", 0.7194, 0.4452, 0.7951], ["O", 0.0338, 0.5491, 0.6348], ["O", 0.5074, 0.7876, 0.9053], ["O", 0.149, 0.5036, 0.6924], ["La", 0.4504, 0.1049, 0.9331], ["O", 0.163, 0.349, 0.6367], ["La", 0.3727, 0.1318, 0.8015], ["La", 0.0261, 0.5287, 0.7392], ["O", 0.8653, 0.3617, 0.8754], ["O", 0.7181, 0.0088, 0.7044], ["La", 0.4839, 0.8106, 0.7245], ["Ti", 0.4591, 0.4952, 0.8225], ["La", 0.8062, 0.5528, 0.8698], ["La", 0.2459, 0.875, 0.8785], ["La", 0.6956, 0.9569, 0.9357], ["O", 0.5027, 0.6836, 0.8166], ["La", 0.6317, 0.441, 0.6664], ["La", 0.0472, 0.7902, 0.8184], ["La", 0.211, 0.1776, 0.6613], ["O", 0.3318, 0.1743, 0.9619], ["La", 0.0298, 0.7705, 0.6625], ["O", 0.3762, 0.1613, 0.6346], ["La", 0.4159, 0.0075, 0.6671], ["O", 0.8228, 0.1284, 0.6362], ["O", 0.0619, 0.2061, 0.697], ["O", 0.2546, 0.9063, 0.7867], ["O", 0.8769, 0.8348, 0.6943], ["O", 0.4411, 0.9874, 0.7176], ["O", 0.8073, 0.6832, 0.9623], ["O", 0.8176, 0.6644, 0.6373], ["O", 0.5125, 0.9785, 0.9616], ["O", 0.4369, 0.7918, 0.677], ["O", 0.191, 0.0225, 0.839], ["La", 0.9353, 0.3487, 0.6607], ["O", 0.3132, 0.3129, 0.8148], ["O", 0.5954, 0.7892, 0.6316], ["O", 0.5023, 0.5714, 0.9633], ["O", 0.4524, 0.1164, 0.8791], ["O", 0.1946, 0.9986, 0.9113], ["O", 0.3538, 0.419, 0.6895], ["O", 0.3137, 0.6751, 0.9627], ["O", 0.2199, 0.7334, 0.8376], ["O", 0.8854, 0.2569, 0.7524], ["O", 0.1217, 0.2203, 0.8833], ["Ti", 0.1587, 0.6682, 0.9482], ["O", 0.8382, 0.7932, 0.8313], ["La", 0.1494, 0.1737, 0.9333], ["La", 0.9595, 0.0422, 0.8547], ["O", 0.2612, 0.724, 0.7456], ["O", 0.3968, 0.3552, 0.9141], ["O", 0.5916, 0.4604, 0.8376], ["O", 0.7113, 0.3289, 0.636], ["La", 0.224, 0.9266, 0.7364], ["La", 0.3556, 0.5902, 0.653], ["La", 0.4578, 0.3682, 0.7385], ["O", 0.2697, 0.1513, 0.7574], ["O", 0.2443, 0.4122, 0.7441], ["O", 0.5081, 0.2525, 0.6956], ["O", 0.1765, 0.639, 0.9115], ["La", 0.7755, 0.9227, 0.6611], ["O", 0.1607, 0.5044, 0.7968], ["Ti", 0.1952, 0.3841, 0.7077], ["O", 0.5557, 0.5176, 0.7826], ["La", 0.0702, 0.4691, 0.8453], ["La", 0.9438, 0.8086, 0.9234], ["La", 0.6702, 0.205, 0.7232], ["O", 0.2133, 0.983, 0.6849], ["O", 0.6819, 0.6376, 0.8978], ["O", 0.2375, 0.8483, 0.6337], ["O", 0.8461, 0.5371, 0.9175]]}, "definitions": "The barrier for holes is the channel's valence edge less the insulator's, and that for electrons is the insulator's conduction edge less the channel's. By our own rule, the glass's valence edge passes over one filled level for every 20 anions, which in oxides usually puts it 0.2 to 0.7 eV under the highest, and with nitrogen can put it further. Its conduction edge passes over up to as many empty levels that are spread over fewer than ten atoms.", "run_times": ["r²SCAN and HSE06 on the channel's crystal (4 atoms): 11 s on 16 vCPUs (Intel Xeon).", "melt, quench and vibrations of the glass with PET-MAD, 6 runs (92 atoms): 1,781 to 1,910 s each on 4 vCPUs (AMD EPYC).", "r²SCAN relaxation of the glass in the DFT code, 6 runs (92 atoms): 167 to 620 s each on 16 vCPUs (AMD EPYC).", "levels of the glass in the DFT code, once with HSE06 and twice with dielectric-dependent PBE0, 6 runs (92 atoms): 241 to 458 s each on 16 vCPUs (AMD EPYC, Intel Xeon).", "melt and quench of the insulator on the channel with PET-MAD, 10 runs (274 atoms): 964 to 1,993 s each on 16 vCPUs (AMD EPYC).", "r²SCAN relaxation of the stack in the DFT code, 10 runs (364 atoms): 532 to 1,155 s each on 16 vCPUs (AMD EPYC, Intel Xeon)."]}